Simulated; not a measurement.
{"formula": "Au2InAl3", "space_group": "P-4m2", "property": "relaxed structure and formation energy", "method": {"name": "r²SCAN", "program": "our DFT code", "known_error": "On alloys and other crystals with few anions or none in our tests, it missed measured formation enthalpies by 0.05 eV per atom and volumes by 1.5% on average. Its competing phases and elements may have used any of our builds. Put on one zero, their energies agreed within 0.13 meV per atom in nine of ten, but about one magnetic run in fifty ended in another state."}, "notes": ["A learned potential took the relaxation's first steps, and DFT finished it. No distortion of lower symmetry was looked for, except any that an order of spins or orbitals brings, so the crystal may be unstable against one.", "The values with spin–orbit coupling rest on a further run, with no atom moved. All the others leave it out. In our tests on six compounds, our DFT code and VASP differed by 0.01 eV per atom on average in the coupling's effect on the formation energy.", "The hull is built from a list of measured and predicted phases of these elements, in the same method. Most of those were relaxed by a learned potential and then loosely by DFT, which in a few left the potential's cell as it was.", "In our tests the cohesive energies of 22 transition metals missed by 0.4 eV per atom on average, and a compound carries its elements' errors in proportion.", "The states at the Fermi level are averaged over about 0.1 eV.", "A label such as Al1 counts that element's sites, in the structure's order.", "The formation energy is relative to fcc Au, tetragonal In and fcc Al.", "Our list of phases has no other structure of this formula, so none was compared."], "structure": {"cell": {"a": 4.343, "c": 6.176}, "sites": [["Au", "2g", 0, 0.5, 0.2701], ["In", "1a", 0, 0, 0], ["Al", "1b", 0.5, 0.5, 0], ["Al", "1c", 0.5, 0.5, 0.5], ["Al", "1d", 0, 0, 0.5]], "relaxed_in": "r²SCAN", "before_relaxation": {"source": "a calculated one from the Open Quantum Materials Database", "space_group": "P-4m2", "cell": {"a": 4.388, "c": 6.21}, "sites": [["Au", "2g", 0, 0.5, 0.2701], ["In", "1a", 0, 0, 0], ["Al", "1b", 0.5, 0.5, 0], ["Al", "1c", 0.5, 0.5, 0.5], ["Al", "1d", 0, 0, 0.5]]}}, "values": {"formation_energy_eV_per_atom": -0.391, "energy_above_hull_meV_per_atom": 49, "cohesive_energy_eV_per_atom": 3.73, "band_gap_eV": 0.0, "states_at_fermi_level_per_eV_per_atom": 0.28, "unenhanced_sommerfeld_coefficient_mJ_per_K2_per_mol_of_atoms": 0.65, "density_g_per_cm3": 8.41, "volume_Å3_per_atom": 19.41, "magnetic_order": "none", "formation_energy_with_spin_orbit_eV_per_atom": -0.431, "band_gap_with_spin_orbit_eV": 0.0, "states_at_fermi_level_with_spin_orbit_per_eV_per_atom": 0.27, "dimensions_of_bonding": 3, "is_polar": false, "nearest_neighbours_Å": {"Au–Al": 2.59, "Au–In": 2.74}, "neighbours": {"Au": "6 Al (4 at 2.59 and 2 at 2.74 Å) and 2 In at 2.74 Å", "In": "4 Au at 2.74 Å and 6 Al (4 at 3.07 and 2 at 3.09 Å)", "Al1": "4 Au at 2.74 Å, 4 In at 3.07 Å and 2 Al at 3.09 Å", "Al2": "4 Au at 2.59 Å and 6 Al (4 at 3.07 and 2 at 3.09 Å)", "Al3": "4 Au at 2.59 Å, 4 Al at 3.07 Å and 2 In at 3.09 Å"}, "lowest_mixture_of_other_formulas": [{"formula": "AuAl2", "space_group": "Fm-3m", "share_of_atoms": 0.75, "formation_energy_eV_per_atom": -0.483, "structure_is_from": "the Materials Project"}, {"formula": "AuIn2", "space_group": "Fm-3m", "share_of_atoms": 0.25, "formation_energy_eV_per_atom": -0.312, "structure_is_from": "the Materials Project"}], "energy_above_that_mixture_meV_per_atom": 49}, "notes_on_the_results": {"notes": ["No lower state came from starting with parallel spins."]}, "run_times": {"relaxation_and_ground_state": ["The learned potential PET-MAD, first guess at the structure, which DFT may not use (6 atoms): 13 s on 4 vCPUs (AMD EPYC).", "Our DFT code, r²SCAN single point, 5 runs (6 atoms): from 6 s (256 k-points, light settings) to 13 s (720 k-points) on 4 vCPUs (AMD EPYC), summing to 47 s.", "Our DFT code, r²SCAN relaxation (6 atoms, 360 k-points, 5 steps): 14 s on 4 vCPUs (AMD EPYC).", "Our DFT code, r²SCAN relaxation (6 atoms, 720 k-points, 4 steps): 10 s on 16 vCPUs (AMD EPYC).", "Our DFT code, r²SCAN single point with band energies (6 atoms, 392 k-points, bands at 186 k-points): 14 s on 4 vCPUs (AMD EPYC).", "Our DFT code, r²SCAN single point with density of states (6 atoms, 245 k-points, 1,960-point k-mesh for the density of states): 11 s on 4 vCPUs (AMD EPYC).", "Our DFT code, r²SCAN+SOC single point with density of states (6 atoms, 245 k-points, 1,960-point k-mesh for the density of states): 16 s on 16 vCPUs (AMD EPYC).", "Together these used 14 vCPU-minutes."]}}